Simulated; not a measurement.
{"formula": "CaLa", "space_group": "P4/nmm", "property": "a calculation that gave no result", "of": {"calculation": "the spins' linear response", "settings": {"transition": "Néel", "functional": "r2SCAN"}}, "method": {"name": "the spins' linear response, for the crystal as relaxed in r²SCAN", "program": "dft"}, "caution": "The crystal's structure or ground state is in some doubt; see the notes after the results.", "structure": {"origin_choice": 2, "cell": {"a": 3.839, "c": 11.152}, "sites": [["Ca", "2c", 0.25, 0.25, 0.1319], ["La", "2c", 0.25, 0.25, 0.6132]], "relaxed_in": "r²SCAN", "starting_structure": "a calculated one from the Alexandria database"}, "ground_state": {"method": "r²SCAN", "program": "dft", "energy_above_hull_meV_per_atom": 14, "magnetic_order": "antiferromagnetic"}, "notes_on_the_results": {"notes": ["The calculation in r²SCAN gave no ordering temperature. The response couldn't be completed, as happens where a moment dies on the finer mesh or the state is unstable, so there are no values.", "The remaining notes are on the crystal's structure and ground state.", "Learned potentials relaxed some other structures of this formula and put them higher, and DFT didn't calculate them, so one may still be lower.", "DFT often gives a metal weak moments that the real one lacks, so this one's may not be real."]}, "run_times": {"this_calculation": ["r²SCAN single point (8 atoms, 48 k-points, spin-polarised, light settings): 34 s on 4 vCPUs (AMD EPYC).", "r²SCAN single point with exchange couplings, stopped by an error (8 atoms, 320 k-points, spin-polarised): 2.2 min on 16 vCPUs (AMD EPYC).", "Together these used 38 vCPU-minutes."]}}